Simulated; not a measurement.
{"formula": "Na3Y(BO3)2", "space_group": "P2_1/c", "property": "relaxed structure and formation energy", "method": {"name": "r²SCAN", "program": "dft", "known_error": "On oxides and halides in our tests, it missed measured formation enthalpies by 0.07 eV per atom and volumes by 1% on average. Its competing phases and elements may have used any of our builds. Put on one zero, their energies agreed within 0.13 meV per atom in nine of ten, but about one magnetic run in fifty ended in another state."}, "notes": ["The hull is built from a list of measured and predicted phases of these elements, in the same method. Most of those were relaxed by a learned potential and then loosely by DFT, which in a few left the potential's cell as it was.", "In our tests the cohesive energies of 22 transition metals missed by 0.4 eV per atom on average, and a compound carries its elements' errors in proportion.", "A label such as Na1 counts that element's sites, in the structure's order.", "The formation energy is relative to bcc Na, hcp Y (ferromagnetic in r²SCAN, unlike the real metal; the moments lower that metal by about 40 meV per Y atom), α-rhombohedral B and O₂ molecules.", "Our list of phases has no other structure of this formula, so none was compared.", "The gap in r²SCAN is typically 20 to 30% too narrow, by our tests."], "structure": {"cell": {"a": 6.47, "b": 8.485, "c": 11.991, "beta": 118.19}, "sites": [["Na", "4e", 0.0595, 0.203, 0.0699], ["Na", "4e", 0.3297, 0.5559, 0.1134], ["Na", "4e", 0.3987, 0.7001, 0.383], ["Y", "4e", 0.0958, 0.1274, 0.8279], ["B", "4e", 0.1703, 0.0574, 0.3797], ["B", "4e", 0.3626, 0.5882, 0.6241], ["O", "4e", 0.0789, 0.1159, 0.2561], ["O", "4e", 0.1426, 0.5999, 0.8936], ["O", "4e", 0.2358, 0.6914, 0.6577], ["O", "4e", 0.2529, 0.5082, 0.5102], ["O", "4e", 0.2697, 0.1637, 0.4768], ["O", "4e", 0.401, 0.064, 0.7972]], "relaxed_in": "r²SCAN", "before_relaxation": {"source": "a measured one from the Crystallography Open Database", "space_group": "P2_1/c", "cell": {"a": 6.505, "b": 8.517, "c": 12.021, "beta": 118.72}, "sites": [["Na", "4e", 0.0671, 0.2081, 0.072], ["Na", "4e", 0.3352, 0.5528, 0.1138], ["Na", "4e", 0.4027, 0.7045, 0.3763], ["Y", "4e", 0.0982, 0.1266, 0.8294], ["B", "4e", 0.1536, 0.0536, 0.3739], ["B", "4e", 0.3651, 0.5901, 0.6394], ["O", "4e", 0.0539, 0.1209, 0.2552], ["O", "4e", 0.142, 0.5967, 0.8961], ["O", "4e", 0.2578, 0.6913, 0.6785], ["O", "4e", 0.2629, 0.5059, 0.5227], ["O", "4e", 0.2687, 0.1641, 0.4791], ["O", "4e", 0.3999, 0.0772, 0.8074]]}}, "values": {"formation_energy_eV_per_atom": -2.695, "energy_above_hull_meV_per_atom": 0, "cohesive_energy_eV_per_atom": 5.76, "band_gap_eV": 4.47, "gap_is_direct": true, "least_direct_gap_eV": 4.47, "density_g_per_cm3": 3.15, "volume_Å3_per_atom": 12.09, "magnetic_order": "none", "dimensions_of_bonding": 3, "is_polar": false, "nearest_neighbours_Å": {"B–O": 1.37, "Y–O": 2.24, "Na–O": 2.27}, "neighbours": {"Na1": "6 O at 2.29 to 2.49 Å", "Na2": "4 O at 2.27 to 2.39 Å [NaO₄, all to one side, with angles of 62 to 157°]", "Na3": "7 O at 2.32 to 2.82 Å", "Y": "7 O at 2.24 to 2.39 Å [YO₇ pentagonal bipyramid]", "B1 and B2": "3 O at 1.37 to 1.40 Å", "O1": "1 B at 1.40 Å, 2 Na at 2.30 and 2.82 Å and 2 Y at 2.33 and 2.34 Å", "O2, O3 and O5": "1 B at 1.37 to 1.38 Å, 3 Na at 2.29 to 2.56 Å and 1 Y at 2.30 to 2.39 Å", "O4": "1 B at 1.38 Å, 1 Y at 2.24 Å and 4 Na at 2.43 to 2.69 Å", "O6": "1 B at 1.38 Å, 1 Y at 2.24 Å and 2 Na at 2.27 and 2.47 Å"}, "shortest_distances_of_other_pairs_Å": {"Na–B": 2.67, "Na–Y": 3.09, "Na–Na": 3.18}, "lowest_mixture_of_other_formulas": [{"formula": "Na2Y2O(BO3)2", "space_group": "P2_1/c", "share_of_atoms": 0.542, "formation_energy_eV_per_atom": -3.028, "structure_is_from": "the Materials Project"}, {"formula": "Na4B2O5", "space_group": "C2/c", "share_of_atoms": 0.458, "formation_energy_eV_per_atom": -2.263, "structure_is_from": "the Materials Project"}], "energy_above_that_mixture_meV_per_atom": -17}, "measured": ["Measured at an unlisted temperature: a = 6.505 Å, b = 8.517 Å, c = 12.021 Å and β = 118.72° (Zhang et al., Journal of Alloys and Compounds, 2002; COD 1100065). The relaxed volume is 0.7% smaller. In the measured cell, the relaxed fractional coordinates put every atom within 0.22 Å of its measured place. One Na atom's nearest neighbours in the measured crystal include O at 2.28 Å, and in the relaxed one those two lie 2.56 Å apart.", "Measured: volume 12.17 Å³/atom (diffraction)."], "notes_on_the_results": {"notes": ["DFT reaches this structure both by itself and after a learned potential has taken the relaxation's first steps. No distortion of lower symmetry was looked for, except any that an order of spins or orbitals brings, so the crystal may be unstable against one.", "Through its 6 O, Na1 shares faces with 1 Na and 1 Y, edges with 3 Na, 2 Y and 1 B, and corners with 4 Na (Na–O–Na 90 to 175°) and 4 B. Through its 4 O, Na2 shares edges with 2 Na and 1 B, and corners with 3 Na (Na–O–Na 90 to 100°), 4 Y and 2 B. Through its 7 O, Na3 shares faces with 1 Na and 2 Y, edges with 3 Na, 1 Y and 1 B, and corners with 5 Na and 5 B. Through its 7 O, Y shares faces with 3 Na, edges with 3 Na and 2 B, and corners with 4 Na, 2 Y and 3 B. Through its 3 O, B1 shares edges with 1 Na and 2 Y, and corners with 6 Na. Through its 3 O, B2 shares edges with 2 Na, and corners with 5 Na and 3 Y.", "The relaxed crystal is itself among the listed phases, one from the Materials Project, and the Materials Project or the COD lists a sample in its space group.", "No moments survive from a start with parallel spins.", "The band gap is direct, at Γ."]}, "run_times": {"relaxation_and_ground_state": ["The learned potential PET-MAD, first guess at the structure, which DFT may not use (48 atoms): 22 s on 4 vCPUs (AMD EPYC).", "r²SCAN single point, 3 runs (48 atoms): from 15 s (24 k-points, spin-polarised) to 19 s (72 k-points) on 16 vCPUs (AMD EPYC), summing to 52 s.", "r²SCAN relaxation, 2 runs (48 atoms): 10 s (12 k-points, 7 steps) and 17 s (24 k-points, 6 steps) on 16 vCPUs (AMD EPYC).", "r²SCAN single point with band energies, 2 runs (48 atoms, 24 k-points): 10 s (bands at 5 k-points) and 24 s (bands at 68 k-points) on 16 vCPUs (AMD EPYC).", "Together these used 32 vCPU-minutes."]}}